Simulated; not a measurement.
{"material": "I4/mmm Pa(101) on R-3m Pt₃Te₄(0001)", "family": "joints between two conductors", "design": {"substrate": "Pt3Te4", "film": "Pa", "fit": 1}, "method": "One abrupt interface between two stoichiometric slabs in vacuum, at 0 K, with the film strained to the substrate. Indices are on the axes of each space group's standard setting. Each crystal was relaxed beforehand in r²SCAN+rVV10 in VASP. The learned potential PET-MAD ranked its faces and endings, and with D3 chose the arrangement, and but for magnetic metals and some other magnets set the film's thinning and inner displacements and each slab's far face, which DFT holds as they are. r²SCAN+rVV10 in our DFT code (PAW, 480 eV, dipole correction) relaxed up to 6 Å on each side of the interface, and the same atoms of each slab alone, for up to three pairs of endings. The values are those of the pair with the highest work of separation less the cost of its two cuts, which is the potential's less what the bare slabs gain in DFT.", "check_against_measurements": {"summary": "The works were compared with published values for 30 pairs. The 6 pairs of solid elements, whose values rest on estimated surface energies, were 0.27 J/m² off (root mean square), but the 24 of a metal on a carbide, nitride or boride, mostly measured as liquid drops and then raised by 28% (the median by which the solid metals' calculated surface energies exceed their liquids' measured surface tensions), were 1.3 J/m² too high on average, and their differences hardly beat predicting none (1.15 against 1.26 J/m²). The work functions of 41 faces, nearly all of elements, were 0.31 eV off, and 0.11 eV too low on average. Works between other compounds, and the distance, are unchecked. About a fifth of the library was added after this comparison: most of its magnets, ordered alloys and semimetals, every crystal of over 24 atoms, and those with Pr, Nd or a noble gas.", "properties": {"work of separation": {"bar": "missed, with an error in a change of 1.18 J/m², against a bar of 0.45 and 1.44 for predicting no change", "least_change_taken_as_resolved": "1.45 J/m²"}, "contact potential": {"bar": "missed, with an error in a change of 0.41 eV, against a bar of 0.30 and 0.82 for predicting no change", "least_change_taken_as_resolved": "0.45 eV"}}}, "warnings": ["Nothing tests how far the two crystals would react in time, or whether this interface could be grown. Other faces, endings or oxygen contents can give very different values."], "caution": "Some of these results are doubtful; see the notes after them.", "substrate": {"formula": "Pt3Te4", "space_group": "R-3m", "lattice_lengths_A": [3.997, 3.997, 36.232], "face": "(0001)", "cells_in_the_ending": 1, "outer_planes_before_relaxing": "Te, Pt at 1.2 Å, Pt at 2.7 Å", "on_the_relaxed_bare_face": "each element's outermost atom lies at a depth of 0.0 Å for Te and 1.2 Å for Pt", "bare_work_function_eV": 4.77}, "film": {"formula": "Pa", "space_group": "I4/mmm", "lattice_lengths_A": [3.911, 3.911, 3.18], "face": "(101)", "cells_in_the_ending": 1, "outer_planes_before_relaxing": "Pa, Pa at 2.5 Å", "note": "The lattice lengths are the unstrained crystal's, and the bare levels the strained film's.", "bare_work_function_eV": 3.53}, "fit": "7 cells of Pa(101) on 5 of Pt₃Te₄(0001), with [010] along [1-210], in 69.2 Å² and 70 atoms; the film is strained by +2.2% and −1.9% in the plane and +0.6% along its normal", "values": {"work_of_separation_J_per_m2": 2.07, "shortest_distance_across_A": 2.97, "contact_potential_eV": -1.23}, "standard_errors": {}, "definitions": {"work_of_separation_J_per_m2": "The energy to part the interface into two relaxed slabs, with the film still strained.", "shortest_distance_across_A": "The shortest distance between an atom of the substrate and one of the film.", "contact_potential_eV": "The film's work function less the substrate's, on the bare faces that join."}, "search": ["the learned potential PET-MAD, with D3's dispersion, relaxed 32 placings of 2 pairs of endings, and has a work of separation of 2.39 J/m² for this one", "Pt₃Te₄ ends, before relaxing and in one cell of its face, in Te, Pt at 1.2 Å, Pt at 2.7 Å"], "other_endings": ["in the same DFT with Pt₃Te₄ ending in Te, Pt at 1.4 Å, Te at 2.8 Å, which ranks 0.32 J/m² behind: contact potential −1.12 eV and work of separation 1.75 J/m², with a bare work function of 4.66 eV for Pt₃Te₄ and Pa–Te nearest across (its joined cell's furthest atom, of Pa, moved 0.45 Å)"], "bonding": "shortest distance across 2.97 Å (Pa–Te, the film's atom first); contacts within 1.17 times their covalent radii and 0.7 Å of both atoms' shortest: Pa–Te 23.1 per nm² at 2.97–3.51 Å, Pa–Pt 2.9 per nm² at 3.67–3.72 Å", "structure": {"cell_A": [[3.997, 0.0, 0.0], [-1.998, 17.307, 0.0], [0.0, 0.0, 35.84]], "symbols": "Te Pt Te Te Pt Pt Te Te Pt Te Te Pt Pt Te Te Pt Te Te Pt Pt Te Te Pt Te Te Pt Pt Te Te Pt Te Te Pt Pt Te Pa Pa Pa Pa Pa Pa Pa Pa Pa Pa Pa Pa Pa Pa Pa Pa Pa Pa Pa Pa Pa Pa Pa Pa Pa Pa Pa Pa Pa Pa Pa Pa Pa Pa Pa", "substrate_atoms": 35, "positions_from_the_learned_potential_A": [[-0.01, 2.3, 6.95], [1.99, 1.15, 8.35], [1.99, 3.46, 9.74], [0.01, 2.23, 12.67], [2.01, 1.14, 13.96], [0.05, 0.0, 15.44], [-0.12, 2.44, 16.66], [1.99, 5.76, 6.95], [-0.01, 4.61, 8.35], [-0.01, 6.92, 9.74], [1.96, 5.75, 12.43], [-0.04, 4.62, 13.71], [1.93, 3.55, 15.24], [2.04, 6.0, 16.29], [-0.01, 9.23, 6.95], [1.99, 8.07, 8.35], [1.99, 10.38, 9.74], [0.0, 9.27, 12.31], [2.0, 8.12, 13.54], [0.02, 7.02, 14.98], [-0.05, 9.28, 16.31], [1.99, 12.69, 6.95], [-0.01, 11.53, 8.35], [-0.01, 13.84, 9.74], [1.99, 12.74, 12.49], [-0.01, 11.54, 13.63], [1.97, 10.39, 15.03], [2.1, 12.53, 16.68], [-0.01, 16.15, 6.95], [1.99, 14.99, 8.35], [1.99, 17.3, 9.74], [0.04, 16.17, 12.65], [2.04, 14.98, 13.85], [0.05, 13.68, 15.19], [0.08, 15.89, 16.48], [1.99, 13.78, 28.89], [2.01, 11.36, 26.49], [2.04, 14.24, 23.97], [1.68, 12.19, 21.46], [1.85, 10.01, 18.68], [-0.01, 16.25, 28.89], [0.01, 13.83, 26.49], [0.04, 16.71, 23.97], [-0.39, 14.9, 21.1], [0.12, 12.21, 19.19], [-0.01, 1.42, 28.89], [2.01, 16.31, 26.49], [0.04, 1.87, 23.97], [1.63, 16.93, 21.48], [2.05, 14.98, 18.75], [1.99, 3.89, 28.89], [2.01, 1.47, 26.49], [2.04, 4.35, 23.97], [1.79, 2.42, 21.87], [1.73, 0.56, 18.65], [-0.01, 6.36, 28.89], [0.01, 3.94, 26.49], [0.04, 6.82, 23.97], [-0.35, 5.2, 21.5], [0.07, 2.4, 19.73], [1.99, 8.84, 28.89], [2.01, 6.42, 26.49], [2.04, 9.29, 23.97], [1.55, 7.26, 20.87], [1.76, 4.27, 18.67], [-0.01, 11.31, 28.89], [0.01, 8.89, 26.49], [0.04, 11.76, 23.97], [-0.31, 9.58, 21.54], [0.1, 7.11, 18.58]], "relaxed_positions_A": [[-0.01, 2.3, 6.95], [1.99, 1.15, 8.35], [1.99, 3.46, 9.74], [-0.03, 2.25, 12.52], [1.97, 1.11, 13.79], [-0.03, -0.05, 15.28], [-0.03, 2.33, 16.39], [1.99, 5.76, 6.95], [-0.01, 4.61, 8.35], [-0.01, 6.92, 9.74], [1.97, 5.73, 12.4], [-0.03, 4.61, 13.65], [1.97, 3.49, 15.14], [1.98, 5.9, 16.32], [-0.01, 9.23, 6.95], [1.99, 8.07, 8.35], [1.99, 10.38, 9.74], [-0.02, 9.22, 12.35], [1.97, 8.07, 13.55], [-0.02, 6.97, 15.04], [-0.03, 9.25, 16.35], [1.99, 12.69, 6.95], [-0.01, 11.53, 8.35], [-0.01, 13.84, 9.74], [1.97, 12.68, 12.45], [-0.02, 11.51, 13.62], [1.97, 10.34, 15.05], [1.97, 12.53, 16.55], [-0.01, 16.15, 6.95], [1.99, 14.99, 8.35], [1.99, 17.3, 9.74], [-0.03, 16.11, 12.58], [1.97, 14.94, 13.77], [-0.03, 13.7, 15.2], [-0.04, 15.95, 16.52], [1.91, 13.62, 28.68], [1.93, 11.2, 26.28], [1.96, 14.08, 23.76], [1.99, 12.14, 21.29], [1.97, 10.03, 18.71], [-0.09, 16.1, 28.68], [-0.07, 13.68, 26.28], [-0.04, 16.55, 23.76], [-0.02, 14.6, 21.33], [-0.03, 12.52, 18.97], [-0.09, 1.26, 28.68], [1.93, 16.15, 26.28], [-0.04, 1.72, 23.76], [1.96, 16.97, 21.25], [1.95, 14.86, 18.86], [1.91, 3.73, 28.68], [1.93, 1.31, 26.28], [1.96, 4.19, 23.76], [1.95, 2.17, 21.56], [1.96, 0.67, 18.74], [-0.09, 6.21, 28.68], [-0.07, 3.79, 26.28], [-0.04, 6.66, 23.76], [-0.03, 4.69, 21.47], [-0.03, 2.57, 19.37], [1.91, 8.68, 28.68], [1.93, 6.26, 26.28], [1.96, 9.14, 23.76], [1.99, 7.16, 21.25], [1.98, 4.76, 19.06], [-0.09, 11.15, 28.68], [-0.07, 8.73, 26.28], [-0.04, 11.61, 23.76], [-0.02, 9.62, 21.21], [-0.02, 7.29, 18.75]], "largest_force_eV_per_A": 0.2}, "notes_on_the_results": {"warnings": ["Relaxation hadn't settled in the joined cell (0.20 eV/Å)."]}, "run_times": ["structure search with the learned potential PET-MAD and D3 (70 atoms): 155 s on 16 vCPUs (AMD EPYC).", "r²SCAN+rVV10 relaxation of a slab in our DFT code, 7 runs (35 to 70 atoms): 1,587 to 3,996 s each on 16 vCPUs (AMD EPYC, Intel Xeon).", "r²SCAN+rVV10 single point of a slab in our DFT code, 3 runs (35 to 70 atoms): 217 to 797 s each on 16 vCPUs (AMD EPYC).", "r²SCAN+rVV10 relaxation of a slab in our DFT code, 2 runs (35 atoms): 36 to 40 s each on 16 vCPUs (AMD EPYC).", "r²SCAN+rVV10 single point of a slab in our DFT code, 2 runs (35 atoms): 28 to 62 s each on 16 vCPUs (AMD EPYC, Intel Xeon)."]}